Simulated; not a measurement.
{"formula": "Y2Ge5", "space_group": "Pmmn", "property": "optical response and colour of a metal", "method": {"name": "r²SCAN", "program": "dft", "known_error": "In our tests on 21 metals, its reflectance near 633 nm missed the measured one by 4 percentage points in the median, but by 19 to 28 in copper, TiN and AuAl₂, and in an earlier test by 38 in VN."}, "notes": ["The spectrum is that of independent particles, without local fields or spin–orbit coupling. The free electrons' damping isn't calculated, but taken as 0.1 eV. The transitions between bands are smeared by 0.1 eV, and their lifetimes, which would smooth peaks and dips, are left out.", "A reflectance is a flat surface's at normal incidence, and the colour is that of its mirror reflection in daylight. They and ε are means over polarisations. The film is free-standing and has that mean ε, and the sunlight is AM1.5G. The sphere is far smaller than the wavelength, and a value for a range is a mean over photon energy.", "The lowest plasmon is taken as the first energy at which ε₁ rises through zero with an ε₂ under 2, or under 5 if that zero is sharp. The strongest peak of energy loss can lie far higher. Over 8 eV ε₁ often grazes zero, so the plasmon can be many eV wide, and another zero could have counted. Its energy hasn't been tested against measurement."], "values": {"unscreened_plasma_energy_of_free_electrons_eV": 4.95, "least_unscreened_plasma_energy_over_polarisations_eV": 1.65, "polarisation_of_plasmon_and_onset": "along a", "lowest_plasmon_eV": 16.31, "interband_onset_eV": null, "reflectance_percent": {"450 nm": 51, "550 nm": 58, "633 nm": 62, "650 nm": 62}, "permittivity_at_633_nm": {"ε1": -7.1, "ε2": 18}, "interband_ε2": {"0.5 eV": 83, "0.75 eV": 38, "1 eV": 32, "1.25 eV": 30, "1.5 eV": 24, "2 eV": 17, "3 eV": 11, "5 eV": 9.6}, "plasmonic_quality_−ε1/ε2_at_633_nm": 0.4, "colour_CIELAB": {"L*": 81, "a*": 1, "b*": 7, "C*": 7}, "sunlight_absorbed_by_an_opaque_piece_percent": 37, "daylight_through_a_10_nm_film_percent": 29, "width_of_hyperbolic_range_eV": 0.0, "absorption_of_a_small_sphere_in_water_um2_per_um3": {"400 to 700 nm": 17, "700 to 1350 nm": 4.1}, "mean_interband_ε2_from_800_to_2500_nm": 37}, "structure": {"origin_choice": 2, "cell": {"a": 3.897, "b": 4.011, "c": 18.832}, "sites": [["Y", "2a", 0.25, 0.25, 0.1255], ["Y", "2b", 0.25, 0.75, 0.6865], ["Ge", "2a", 0.25, 0.25, 0.4356], ["Ge", "2a", 0.25, 0.25, 0.5667], ["Ge", "2a", 0.25, 0.25, 0.8232], ["Ge", "2b", 0.25, 0.75, 0.0038], ["Ge", "2b", 0.25, 0.75, 0.2611]], "relaxed_in": "r²SCAN", "starting_structure": "a calculated one, made by putting other elements into a structure from the Materials Project or the Crystallography Open Database and relaxing it with the learned potential PET-OMat"}, "ground_state": {"method": "r²SCAN", "program": "dft", "energy_above_hull_meV_per_atom": 38, "magnetic_order": "none"}, "notes_on_the_results": {"notes": ["The free electrons' plasma energy is 4.95 eV (6.1 along a, 5.8 along b and 1.6 along c). The plasmon is given for light polarised along a, where the crystal conducts best. That polarisation's ε₁ first rises through zero at 3.15 eV, but with an ε₂ of 9.4 that is too damped to count as a plasmon. The lowest zero that is sharp, or has little loss, is the plasmon at 16.31 eV.", "Up to 8 eV, the mean ε₂ of the transitions between bands has a local peak of 15 at 3.7 eV. For light polarised along a, the ε₂ of the transitions between bands is already over 1 at 0.3 eV, the lowest energy that is looked at, so no onset is given. A clear window, in which it stays under 1 just above the plasmon, is looked for only where the plasmon lies under 5 eV.", "At 633 nm, by axis, ε is −15 + 20i along a, −13 + 16i along b and 5.8 + 17i along c. Depending on the polarisation, it reflects 70% along a, 69% along b and 47% along c, a contrast of 23 points.", "The absorption of a small sphere of it in water has no strong, clear peak between 0.5 and 5 eV, but rises to 57 μm² per μm³ by 5 eV. The sphere's plasmon needs ε₁ near −3.5 and a small ε₂.", "From 0.73 eV to 3.96 eV, ε₁ is negative for one polarisation and positive for another. But to count as hyperbolic it has to be larger in size than ε₂ in both, and no such range is 0.05 eV wide. Within that stretch it comes nearest at 0.96 eV, where ε is −32 + 36i along a, −43 + 42i along b and 15 + 24i along c."]}, "run_times": {"this_property": ["r²SCAN single point with independent-particle optics (14 atoms, 216 k-points, 104 empty bands): 57 min on 4 vCPUs (AMD EPYC)."]}}